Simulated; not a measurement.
{"formula": "Ti3NbIn2N2", "space_group": "P3m1", "property": "relaxed structure and formation energy", "method": {"name": "r²SCAN", "program": "dft", "known_error": "On compounds other than oxides and halides in our tests, it missed measured formation enthalpies by 0.06 eV per atom and volumes by 1.6% on average. Its competing phases and elements may have used any of our builds. Put on one zero, their energies agreed within 0.13 meV per atom in nine of ten, but about one magnetic run in fifty ended in another state."}, "notes": ["A learned potential took the relaxation's first steps, and DFT finished it. No distortion of lower symmetry was looked for, except any that an order of spins or orbitals brings, so the crystal may be unstable against one.", "The hull is built from a list of measured and predicted phases of these elements, in the same method. Most of those were relaxed by a learned potential and then loosely by DFT, which in a few left the potential's cell as it was.", "In our tests the cohesive energies of 22 transition metals missed by 0.4 eV per atom on average, and a compound carries its elements' errors in proportion.", "The states at the Fermi level are averaged over about 0.1 eV.", "A label such as Ti1 counts that element's sites, in the structure's order.", "Our list of phases has no other structure of this formula, so none was compared."], "caution": "Some of these results are doubtful; see the notes after them.", "values": {"formation_energy_eV_per_atom": -1.09, "energy_above_hull_meV_per_atom": 36, "cohesive_energy_eV_per_atom": 5.45, "band_gap_eV": 0.0, "states_at_fermi_level_per_eV_per_atom": 0.54, "unenhanced_sommerfeld_coefficient_mJ_per_K2_per_mol_of_atoms": 1.27, "density_g_per_cm3": 7.04, "volume_Å3_per_atom": 14.58, "magnetic_order": "ferromagnetic", "kind_of_order_is_decided_in_this_method": false, "net_moment_μB_per_formula_unit": 0.14, "dimensions_of_bonding": 3, "is_polar": true, "nearest_neighbours_Å": {"Ti–N": 2.06, "Nb–N": 2.2, "Ti–In": 2.98}, "neighbours": {"Ti1": "3 N at 2.06 Å, 3 Nb at 2.94 Å, 3 In at 2.98 Å and 6 Ti at 3.08 Å", "Ti2 and Ti3": "3 N at 2.09 to 2.10 Å, 9 Ti at 2.84 to 3.08 Å and 3 In at 2.98 Å", "Nb": "3 N at 2.20 Å, 3 Ti at 2.94 Å, 3 In at 3.02 Å and 6 Nb at 3.08 Å", "In1": "3 Ti at 2.98 Å, 3 Nb at 3.02 Å and 6 In at 3.08 Å [anticuboctahedron]", "In2": "6 Ti at 2.98 Å and 6 In at 3.08 Å [anticuboctahedron]", "N1": "6 Ti (3 at 2.09 and 3 at 2.10 Å) [NTi₆ octahedron, angles 85 to 95°]", "N2": "3 Ti at 2.06 Å and 3 Nb at 2.20 Å [NTi₃Nb₃ octahedron, angles 87 to 97°]"}, "lowest_mixture_of_other_formulas": [{"formula": "InTi4N3", "space_group": "P6_3/mmc", "share_of_atoms": 0.5, "formation_energy_eV_per_atom": -1.591, "structure_is_by_analogy": true}, {"formula": "Ti2InN", "space_group": "P6_3/mmc", "share_of_atoms": 0.25, "formation_energy_eV_per_atom": -1.21, "structure_is_from": "the Materials Project"}, {"formula": "Nb2In5", "space_group": "P4/mbm", "share_of_atoms": 0.135, "formation_energy_eV_per_atom": -0.135, "structure_is_by_analogy": true}, {"formula": "Nb3In", "space_group": "P4/mmm", "share_of_atoms": 0.115, "formation_energy_eV_per_atom": -0.085, "structure_is_from": "Alexandria"}], "energy_above_that_mixture_meV_per_atom": 36}, "structure": {"cell": {"a": 3.085, "c": 14.154}, "sites": [["Ti", "1a", 0, 0, 0], ["Ti", "1a", 0, 0, 0.3374], ["Ti", "1b", "1/3", "2/3", 0.4939], ["Nb", "1b", "1/3", "2/3", 0.8346], ["In", "1a", 0, 0, 0.6623], ["In", "1b", "1/3", "2/3", 0.1689], ["N", "1c", "2/3", "1/3", 0.4154], ["N", "1c", "2/3", "1/3", 0.9263]], "relaxed_in": "r²SCAN", "before_relaxation": {"source": "a calculated one, made by putting other elements into a structure from the Materials Project or the Crystallography Open Database and relaxing it with the learned potential PET-OMat", "space_group": "P3m1", "cell": {"a": 3.124, "c": 14.084}, "sites": [["Ti", "1a", 0, 0, 0], ["Ti", "1a", 0, 0, 0.3399], ["Ti", "1b", "1/3", "2/3", 0.4941], ["Nb", "1b", "1/3", "2/3", 0.836], ["In", "1a", 0, 0, 0.6639], ["In", "1b", "1/3", "2/3", 0.1699], ["N", "1c", "2/3", "1/3", 0.4169], ["N", "1c", "2/3", "1/3", 0.926]]}}, "notes_on_the_results": {"notes": ["Through its 3 N, Ti1 shares edges with 3 Nb, and corners with 6 Ti (Ti–N–Ti 97°) and 3 Nb. Through their 3 N, Ti2 and Ti3 each share edges with 3 Ti, and corners with 9 Ti (Ti–N–Ti 95 to 180°). Through its 3 N, Nb shares edges with 3 Ti, and corners with 3 Ti and 6 Nb (Nb–N–Nb 89°). That count leaves out In.", "The formation energy is relative to ω-Ti (lower in r²SCAN than its usual form), bcc Nb, tetragonal In and N₂ molecules.", "The magnetic order is undecided, since the lowest states are too close to rank with confidence. DFT often gives a metal weak moments that the real one lacks, so this one's may not be real."]}, "run_times": {"relaxation_and_ground_state": ["The learned potential PET-MAD, first guess at the structure, which DFT may not use (8 atoms): 10 s on 4 vCPUs (AMD EPYC).", "r²SCAN single point, 11 runs: from 5 s (8 atoms, 288 k-points, light settings) to 2.4 min (16 atoms, 144 k-points, spin-polarised, light settings) on 4 vCPUs, summing to 5.6 min.", "r²SCAN relaxation (8 atoms, 432 k-points, spin-polarised, 6 steps): 2.1 min on 4 vCPUs (Intel Xeon Platinum 8259CL).", "r²SCAN single point with band energies (8 atoms, 972 k-points, bands at 192 k-points, spin-polarised): 41 s on 4 vCPUs (AMD EPYC 9R45).", "Together these used 34 vCPU-minutes."]}}